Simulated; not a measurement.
{"material": "I4₁/amd TiO₂(112) on Fm-3m Pd(100)", "what": "A dielectric film's permittivity, and the inverse capacitance of its ideal interface, calculated in r²SCAN+rVV10", "check_against_measurements": "The interface capacitance from this method failed its check against measurements, so it is only an ideal, abrupt interface's and shouldn't be taken for a real device's. On six measured capacitors it did worse than guessing, being about 60 m²/F too low for two of amorphous Al₂O₃, for which sapphire stood in, and from 7 too low to 9 too high for the others. The permittivities were far better than guessing, but also missed the bars that were set beforehand: the static one through a few crystals with soft modes, and the electronic one narrowly.", "cell": {"method": "Both lattices are from r²SCAN+rVV10 in VASP, and the electrode is strained to fit the film. This is the pair's smallest fit, whose faces needn't be those that would grow. The learned potential PET-MAD, with D3's dispersion, relaxed 32 placings and chose the endings and how the two lie. r²SCAN+rVV10 in our DFT code then relaxed the stack to 0.01 eV/Å, within any symmetry that it nearly had, and with the electrode's last 3 Å held where that potential left it. The DFT runs have no spin. It wasn't searched for unstable modes, and nothing tests whether the two would react.", "film": {"bulk_lattice_lengths_A": [3.785, 3.785, 9.516], "atoms": 60, "thickness_between_outer_atoms_A": 22.6, "plane_at_the_interface_before_relaxing": "2 O"}, "electrode": {"bulk_lattice_lengths_A": [3.897, 3.897, 3.897], "atoms": 20, "thickness_between_outer_atoms_A": 8.0, "plane_at_the_interface_before_relaxing": "4 Pd", "strain_in_the_plane": "−0.9% and −2.9%"}, "shortest_distance_across": "2.05 Å, from the electrode's Pd to the film's O"}, "with_frozen_ions": {"method": "r²SCAN+rVV10, with electrons and then holes drawn in by a charged sheet over the film. The ions are frozen.", "program": "our DFT code", "no_value": "The gate changed the filling of the film's own levels by more than our limit, which is 2% of the added carriers, with both electrons and holes. That says nothing of a real stack's leakage, since this functional's gaps are too narrow and the levels may belong to the film's cut faces."}, "bulk_crystal": {"method": "The dielectric response of the film's bulk crystal in r²SCAN+rVV10, along the film's normal, at 0 K and in a fixed cell", "program": "our DFT code", "known_error": "Against measurements, the electronic value was 5% too high on average (41 crystals). The static one was a median of 5% off (43), but up to 60% too high where a mode is soft, and over three times too high in rutile.", "pressure_at_this_lattice_GPa": -1.0, "static_permittivity": 50.9, "electronic_permittivity": 6.07}, "structure": {"about": "As relaxed above. The first 60 atoms are the film's.", "cell_in_the_plane_A": [[5.353, 0.0], [0.0, 5.459]], "symbols": "O O Ti Ti O O O O Ti Ti O O O O Ti Ti O O O O Ti Ti O O O O Ti Ti O O O O Ti Ti O O O O Ti Ti O O O O Ti Ti O O O O Ti Ti O O O O Ti Ti O O Pd Pd Pd Pd Pd Pd Pd Pd Pd Pd Pd Pd Pd Pd Pd Pd Pd Pd Pd Pd", "positions_A": "4.10 2.05 38.47; 5.26 4.78 38.47; 4.22 3.56 37.49; 5.15 0.83 37.49; 0.03 2.72 36.46; 3.98 -0.01 36.46; 1.36 0.64 36.26; 2.65 3.37 36.26; 1.42 2.31 35.21; 2.59 5.04 35.21; 2.69 1.31 34.24; 1.32 4.04 34.24; 3.99 4.69 33.86; 0.02 1.96 33.86; 4.06 0.95 32.89; 5.31 3.68 32.89; 5.35 5.41 31.92; 4.01 2.68 31.92; 1.33 3.37 31.55; 2.68 0.64 31.55; 1.36 5.09 30.58; 2.65 2.36 30.58; 2.68 4.10 29.61; 1.33 1.37 29.61; 4.01 2.06 29.22; 5.36 4.78 29.22; 4.02 3.78 28.25; 5.34 1.05 28.25; 5.35 2.78 27.28; 4.01 0.05 27.28; 1.33 0.74 26.90; 2.68 3.47 26.90; 1.35 2.47 25.93; 2.66 5.20 25.93; 2.68 1.47 24.96; 1.33 4.20 24.96; 4.01 4.89 24.57; 5.35 2.16 24.57; 4.03 1.17 23.61; 5.34 3.89 23.61; 5.35 0.16 22.63; 4.01 2.89 22.63; 1.34 3.58 22.26; 2.67 0.85 22.26; 1.36 5.32 21.29; 2.65 2.59 21.29; 2.70 4.31 20.33; 1.31 1.58 20.33; 3.99 2.24 19.92; 0.02 4.97 19.92; 4.06 3.98 18.97; 5.30 1.25 18.97; 5.29 2.93 17.92; 4.08 0.20 17.92; 1.34 0.96 17.67; 2.67 3.69 17.67; 1.44 2.76 16.69; 2.57 0.03 16.69; 2.82 1.70 15.87; 1.19 4.43 15.87; 3.34 4.97 6.00; 4.68 3.60 7.98; 3.34 4.96 9.98; 4.66 3.58 11.99; 3.33 5.00 14.02; 0.67 4.97 6.00; 2.01 3.60 7.98; 0.66 4.96 9.97; 1.99 3.62 11.98; 0.61 5.02 14.00; 3.34 2.24 6.00; 4.68 0.87 7.98; 3.35 2.23 9.97; 4.70 0.85 11.99; 3.40 2.29 14.00; 0.67 2.24 6.00; 2.01 0.87 7.98; 0.67 2.23 9.98; 2.02 0.89 11.98; 0.68 2.27 14.02"}, "run_times": ["structure search with the learned potential PET-MAD and D3 (80 atoms): 142 s on 16 vCPUs (AMD EPYC).", "r²SCAN+rVV10 relaxation of the stack in our DFT code (80 atoms): 262 s on 16 vCPUs (AMD EPYC).", "r²SCAN+rVV10 gating of the stack with frozen ions in our DFT code, 2 runs (80 atoms): 266 to 269 s each on 16 vCPUs (AMD EPYC).", "r²SCAN+rVV10 dielectric response of the bulk crystal in our DFT code (6 atoms): 31 s on 16 vCPUs (AMD EPYC)."]}